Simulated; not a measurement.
{"material": "amorphous Hf₀.₅Sc₀.₅O₁.₂₇N₀.₃₂ on GaN", "family": "amorphous insulators on GaN and silicon carbide", "design": {"channel": "GaN", "host": "Sc", "guest": "Hf", "share": 0.5, "nitrogen": 0.2}, "what": "one cell of amorphous Hf₀.₅Sc₀.₅O₁.₂₇N₀.₃₂", "formula": "Hf20Sc20N12O52", "method": "Quenched from the melt with the learned potential PET-MAD, which also gave the vibrations, and relaxed with its cell in r²SCAN (our DFT code). The gap with vibrations is from one snapshot, so its difference from the gap at rest is noisy. A gap is at Γ. It passes over one filled level for every 20 anions, and up to as many empty ones that are spread over fewer than ten atoms. The optical permittivity is from r²SCAN in VASP.", "check_against_measurements": {"summary": "Barriers for holes were compared with 18 photoemission values from three groups, mostly of simple oxides on GaN. A change of insulator within one group's values was 0.63 eV off, against 1.03 eV for predicting no change, but among the metal oxides alone it was hardly better than predicting no change. Barriers for electrons failed the same check (1.6 eV off, no better than no change), and oxynitrides, the interface's own dipole and the other properties are unchecked.", "properties": {"barrier for holes": {"bar": "missed, with an error in a change of 0.63 eV, where 0.5 was allowed and predicting no change gives 1.03", "least_change_taken_as_resolved": "0.65 eV"}}, "failed": {"barrier for electrons": "an error in a change of 1.63 eV, against a bar of 0.50 and 1.60 for predicting no change"}}, "known_limit": "Against 12 measured cases on GaN and SiC, ten of this method's conduction edges were within about 0.8 eV, as often high as low. MgO's was about 3 eV too low, and that of an oxide of Al and Ti 1.5 eV too high. So a change in the barrier for electrons between insulators was no better than predicting none.", "caveats": ["By our own rule, a cell is partly crystallised if its cations' strongest Bragg peak is over half a perfect crystal's. Glassy ones have 0.15 to 0.4 of it, and some lie between.", "The hybrid's gaps of these glasses can miss those of real films by about 2 eV either way. Silica's is 9.9 eV against a measured 8.9 (Afanas'ev and Stesmans, 2000), and MgO's barriers on GaN are 2.3 eV for holes and 0.1 for electrons, against a measured 1.2 and 2.8 (Supardan and colleagues, 2019)."], "quench_ps": 14.1, "partly_crystallised": false, "density_g_cm3": 6.773, "optical_permittivity_zz": 4.651, "gap_ev": {"r2scan": 3.482, "hse06": 4.355, "dielectric_dependent_pbe0": 4.816, "dielectric_dependent_pbe0_with_vibrations": 4.505}, "cations": {"Hf": {"anions_around": 5.8, "median_bond_angstrom": 2.096}, "Sc": {"anions_around": 6.1, "median_bond_angstrom": 2.147}}, "largest_force_left_ev_angstrom": 0.027, "structure_from_learned_potential": {"lattice_angstrom": [[11.03, 0.0, 0.0], [0.0, 11.03, 0.0], [0.0, 0.0, 11.03]], "sites_fractional": [["O", 0.5734, 0.7449, 0.6047], ["Hf", 0.7939, 0.0012, 0.7524], ["Hf", 0.4083, 0.3484, 0.0651], ["O", 0.9376, 0.2899, 0.5043], ["Hf", 0.4964, 0.1701, 0.5153], ["O", 0.8278, 0.2971, 0.099], ["O", 0.3853, 0.542, 0.6564], ["Hf", 0.3102, 0.4054, 0.3395], ["O", 0.6006, 0.2106, 0.3642], ["O", 0.9272, 0.589, 0.2135], ["Sc", 0.1923, 0.9736, 0.6158], ["O", 0.1736, 0.3423, 0.4515], ["N", 0.4873, 0.9336, 0.9207], ["O", 0.1459, 0.9203, 0.7928], ["Sc", 0.9282, 0.7125, 0.5888], ["Hf", 0.3464, 0.6086, 0.8322], ["O", 0.4569, 0.2418, 0.6953], ["O", 0.2262, 0.9819, 0.0198], ["Hf", 0.4098, 0.6911, 0.534], ["O", 0.264, 0.7323, 0.9342], ["O", 0.8341, 0.9057, 0.5926], ["Hf", 0.8242, 0.7395, 0.2755], ["O", 0.52, 0.7499, 0.1061], ["Sc", 0.0249, 0.2575, 0.6568], ["N", 0.0315, 0.7622, 0.0263], ["O", 0.0403, 0.2378, 0.2587], ["O", 0.5434, 0.9947, 0.4468], ["O", 0.4113, 0.4721, 0.9313], ["O", 0.6132, 0.3993, 0.0758], ["O", 0.0374, 0.5661, 0.5041], ["Sc", 0.9076, 0.1314, 0.1681], ["Sc", 0.1778, 0.1522, 0.3609], ["Sc", 0.0356, 0.0655, 0.8635], ["O", 0.979, 0.9662, 0.2269], ["O", 0.5184, 0.5611, 0.4415], ["N", 0.2614, 0.257, 0.9796], ["O", 0.912, 0.9284, 0.8694], ["Sc", 0.6683, 0.87, 0.5168], ["O", 0.4066, 0.4941, 0.2028], ["Hf", 0.5551, 0.8145, 0.7791], ["Sc", 0.6175, 0.511, 0.9241], ["O", 0.427, 0.3371, 0.4793], ["O", 0.7778, 0.6852, 0.4748], ["O", 0.7422, 0.8909, 0.3489], ["O", 0.0199, 0.1509, 0.0242], ["Sc", 0.2776, 0.2336, 0.7883], ["Hf", 0.6747, 0.213, 0.0255], ["O", 0.1419, 0.1319, 0.7217], ["Sc", 0.1886, 0.495, 0.5974], ["Sc", 0.1172, 0.3034, 0.0892], ["Hf", 0.3439, 0.096, 0.1168], ["O", 0.4634, 0.772, 0.3654], ["Sc", 0.0874, 0.6037, 0.1288], ["Sc", 0.0126, 0.4049, 0.369], ["N", 0.3146, 0.2551, 0.2243], ["Hf", 0.6975, 0.5334, 0.4312], ["O", 0.0877, 0.7931, 0.6076], ["O", 0.175, 0.5898, 0.7597], ["Sc", 0.9299, 0.9687, 0.416], ["Sc", 0.0962, 0.7466, 0.8064], ["N", 0.925, 0.6749, 0.782], ["N", 0.684, 0.6069, 0.2528], ["O", 0.7724, 0.8043, 0.1124], ["N", 0.8071, 0.4091, 0.3369], ["Sc", 0.7559, 0.2817, 0.7253], ["Hf", 0.9407, 0.5086, 0.8677], ["O", 0.7011, 0.8469, 0.8898], ["O", 0.6797, 0.1759, 0.5896], ["Hf", 0.7847, 0.4693, 0.1549], ["O", 0.687, 0.404, 0.5622], ["O", 0.1496, 0.4601, 0.2392], ["Hf", 0.6112, 0.8995, 0.0595], ["Hf", 0.1195, 0.8869, 0.1486], ["Sc", 0.513, 0.0959, 0.8196], ["Hf", 0.7691, 0.2609, 0.4419], ["Hf", 0.3796, 0.9411, 0.3639], ["Hf", 0.8611, 0.7595, 0.9527], ["O", 0.1758, 0.3575, 0.7083], ["O", 0.1696, 0.7391, 0.2415], ["N", 0.7165, 0.0606, 0.1154], ["O", 0.2864, 0.8363, 0.4912], ["Hf", 0.5055, 0.6427, 0.2436], ["O", 0.8262, 0.1133, 0.3496], ["N", 0.9031, 0.1418, 0.7423], ["Sc", 0.1392, 0.7196, 0.4274], ["N", 0.2427, 0.004, 0.2564], ["N", 0.4912, 0.1847, 0.0175], ["O", 0.6294, 0.3961, 0.7935], ["O", 0.4872, 0.988, 0.2011], ["Hf", 0.3102, 0.9031, 0.8775], ["O", 0.0807, 0.0438, 0.4833], ["O", 0.5354, 0.6476, 0.8436], ["O", 0.3471, 0.0446, 0.7579], ["O", 0.3296, 0.0853, 0.4809], ["Sc", 0.6522, 0.0507, 0.2921], ["O", 0.9068, 0.3854, 0.746], ["O", 0.3712, 0.7809, 0.7271], ["Sc", 0.5143, 0.4128, 0.6366], ["O", 0.9686, 0.7886, 0.3926], ["O", 0.0598, 0.4648, 0.0017], ["O", 0.2749, 0.5861, 0.4489], ["O", 0.6108, 0.9703, 0.6931], ["O", 0.6911, 0.1482, 0.8536], ["N", 0.7995, 0.56, 0.9768]]}, "structure_after_r2scan": {"lattice_angstrom": [[11.537, 0.264, 0.167], [0.264, 10.797, -0.252], [0.167, -0.252, 10.779]], "sites_fractional": [["O", 0.5738, 0.7294, 0.58], ["Hf", 0.8006, 0.026, 0.7382], ["Hf", 0.3838, 0.3463, 0.0372], ["O", 0.9275, 0.2932, 0.5066], ["Hf", 0.4626, 0.1848, 0.5102], ["O", 0.8102, 0.2945, 0.1066], ["O", 0.3897, 0.5316, 0.6394], ["Hf", 0.2898, 0.4084, 0.3229], ["O", 0.5983, 0.2158, 0.39], ["O", 0.9264, 0.5823, 0.2259], ["Sc", 0.1821, 0.9701, 0.6027], ["O", 0.1559, 0.3406, 0.4486], ["N", 0.4913, 0.9232, 0.9182], ["O", 0.1553, 0.9165, 0.7909], ["Sc", 0.936, 0.7232, 0.5904], ["Hf", 0.3436, 0.6063, 0.8169], ["O", 0.4697, 0.2432, 0.693], ["O", 0.2317, 0.9815, 0.0162], ["Hf", 0.41, 0.6746, 0.5152], ["O", 0.2709, 0.7364, 0.9339], ["O", 0.8416, 0.9132, 0.5855], ["Hf", 0.8248, 0.7425, 0.2843], ["O", 0.5478, 0.7085, 0.0798], ["Sc", 0.0304, 0.2527, 0.6461], ["N", 0.0348, 0.7655, 0.0219], ["O", 0.0289, 0.2453, 0.2594], ["O", 0.5334, 0.9929, 0.4497], ["O", 0.3909, 0.4369, 0.8775], ["O", 0.6172, 0.4558, 0.103], ["O", 0.0438, 0.5728, 0.5042], ["Sc", 0.9073, 0.1411, 0.171], ["Sc", 0.1703, 0.1541, 0.3575], ["Sc", 0.0348, 0.0653, 0.8617], ["O", 0.9931, 0.9794, 0.2285], ["O", 0.5154, 0.5431, 0.4133], ["N", 0.2565, 0.2423, 0.9703], ["O", 0.8947, 0.9379, 0.8688], ["Sc", 0.6725, 0.8725, 0.5228], ["O", 0.3876, 0.4841, 0.1837], ["Hf", 0.5609, 0.7926, 0.7719], ["Sc", 0.647, 0.5664, 0.9518], ["O", 0.3826, 0.3324, 0.4603], ["O", 0.7867, 0.6941, 0.4902], ["O", 0.7457, 0.9036, 0.3577], ["O", 0.0201, 0.1552, 0.0257], ["Sc", 0.2741, 0.2341, 0.7803], ["Hf", 0.6663, 0.2182, 0.0295], ["O", 0.1452, 0.1284, 0.7204], ["Sc", 0.1945, 0.4849, 0.5884], ["Sc", 0.118, 0.2991, 0.093], ["Hf", 0.3451, 0.0874, 0.1129], ["O", 0.4463, 0.7509, 0.3343], ["Sc", 0.078, 0.6023, 0.133], ["Sc", 0.9975, 0.4125, 0.3794], ["N", 0.2885, 0.2482, 0.2107], ["Hf", 0.6864, 0.5511, 0.4542], ["O", 0.0844, 0.8126, 0.5914], ["O", 0.1855, 0.6002, 0.7469], ["Sc", 0.9285, 0.9784, 0.4175], ["Sc", 0.1018, 0.7498, 0.8271], ["N", 0.9406, 0.6801, 0.7845], ["N", 0.6904, 0.6245, 0.2745], ["O", 0.7754, 0.8105, 0.1195], ["N", 0.7964, 0.4213, 0.359], ["Sc", 0.7731, 0.2972, 0.7434], ["Hf", 0.957, 0.5123, 0.8683], ["O", 0.6895, 0.7792, 0.8945], ["O", 0.7296, 0.1652, 0.6126], ["Hf", 0.786, 0.4745, 0.1722], ["O", 0.6714, 0.4126, 0.5921], ["O", 0.1357, 0.4615, 0.24], ["Hf", 0.6073, 0.8852, 0.0611], ["Hf", 0.1287, 0.8888, 0.1454], ["Sc", 0.5196, 0.0906, 0.8214], ["Hf", 0.762, 0.2669, 0.4587], ["Hf", 0.3832, 0.9307, 0.3612], ["Hf", 0.8661, 0.7724, 0.9533], ["O", 0.1645, 0.3594, 0.7084], ["O", 0.1654, 0.7364, 0.2356], ["N", 0.6984, 0.0588, 0.1107], ["O", 0.2906, 0.8318, 0.4909], ["Hf", 0.5201, 0.6044, 0.2261], ["O", 0.8183, 0.1218, 0.3446], ["N", 0.9169, 0.1546, 0.7547], ["Sc", 0.1389, 0.7204, 0.4245], ["N", 0.2512, 0.996, 0.2541], ["N", 0.4902, 0.194, 0.0176], ["O", 0.6493, 0.3939, 0.8516], ["O", 0.4891, 0.9761, 0.1976], ["Hf", 0.3182, 0.9051, 0.8637], ["O", 0.0717, 0.0594, 0.4849], ["O", 0.5346, 0.6102, 0.8117], ["O", 0.3584, 0.0522, 0.7614], ["O", 0.3159, 0.0863, 0.4809], ["Sc", 0.6507, 0.054, 0.2976], ["O", 0.9134, 0.3963, 0.7403], ["O", 0.385, 0.7744, 0.7225], ["Sc", 0.5305, 0.4236, 0.719], ["O", 0.9685, 0.7933, 0.3868], ["O", 0.0725, 0.4618, 0.9982], ["O", 0.271, 0.582, 0.4401], ["O", 0.6255, 0.951, 0.7013], ["O", 0.6899, 0.1462, 0.8564], ["N", 0.823, 0.5648, 0.9876]]}, "run_times": ["r²SCAN and HSE06 on the channel's crystal in our DFT code (4 atoms): 11 s on 16 vCPUs (Intel Xeon).", "melt, quench and vibrations of the glass with PET-MAD, 6 runs (104 atoms): 1,824 to 4,767 s each on 4 vCPUs (AMD EPYC).", "r²SCAN relaxation of the glass in our DFT code, 6 runs (104 atoms): 201 to 849 s each on 16 vCPUs (AMD EPYC, Intel Xeon).", "levels of the glass in our DFT code, once with HSE06 and twice with dielectric-dependent PBE0, 6 runs (104 atoms): 426 to 971 s each on 16 vCPUs (AMD EPYC, Intel Xeon).", "melt and quench of the insulator on the channel with PET-MAD, 10 runs (285 atoms): 771 to 1,840 s each on 16 vCPUs (AMD EPYC, Intel Xeon).", "r²SCAN relaxation of the stack in our DFT code, 10 runs (375 atoms): 482 to 1,210 s each on 16 vCPUs (AMD EPYC, Intel Xeon)."]}